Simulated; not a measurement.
{"formula": "MgAlH5", "space_group": "C222_1", "property": "band gap", "method": {"name": "HSE06, without phonons or spin–orbit coupling, but for the values that name the coupling", "program": "dft", "known_error": "In our tests on crystals other than halides to which it gave 4 to 6 eV, HSE06 missed 14 measured band gaps by 0.4 eV on average, nearly always too narrow, and 28 edges of absorption by as much, either way."}, "notes": ["HSE06's band edges were sought on its k-mesh, at points where the ground state's bands lie at or near their edges, and where its own levels pointed to a narrower gap. So a place that symmetry doesn't fix is usually taken from those bands, and is only rough.", "Coordinates of k are in the reciprocal axes of the conventional cell."], "caution": "The crystal's structure or ground state is in some doubt; see the notes after the results.", "values": {"band_gap_eV": 4.39, "gap_type": "indirect", "valence_top_at": "near k = (0.23, 0, 0)", "conduction_bottom_at": "Γ", "least_direct_gap_eV": 4.62, "least_direct_gap_at": "near k = (0.13, 0, 0)", "band_gap_with_spin_orbit_eV": 4.39}, "structure": {"cell": {"a": 4.522, "b": 12.959, "c": 4.247}, "sites": [["Mg", "4b", 0, 0.1797, 0.25], ["Al", "4b", 0, 0.4083, 0.25], ["H", "4a", 0.6573, 0, 0], ["H", "8c", 0.1551, 0.3051, 0.0293], ["H", "8c", 0.1962, 0.094, 0.9734]], "relaxed_in": "r²SCAN", "starting_structure": "a calculated one from the Materials Project"}, "ground_state": {"method": "r²SCAN", "program": "dft", "energy_above_hull_meV_per_atom": 9, "band_gap_eV": 3.92, "magnetic_order": "none"}, "notes_on_the_results": {"notes": ["Spin–orbit coupling doesn't change the gap in r²SCAN on this structure, and so is taken not to change HSE06's.", "The remaining notes are on the crystal's structure and ground state.", "Learned potentials relaxed some other structures of this formula and put them higher, and DFT didn't calculate them, so one may still be lower."]}, "run_times": {"this_property": ["HSE06 single point with band energies (14 atoms, 36 k-points, bands at 4 k-points): 6 s on 16 vCPUs (AMD EPYC).", "r²SCAN+SOC single point with band energies (14 atoms, 80 k-points, with a search for the band edges over many further k-points): 19 s on 16 vCPUs (Intel Xeon).", "Together these used 6.7 vCPU-minutes.", "Of these, the runs added for a study of the band edges with spin–orbit coupling (methods run: r²SCAN+SOC) used 5.1 vCPU-minutes.", "A calculation may also rest on runs that weren't added for it."]}}